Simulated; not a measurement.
{"formula": "Na2TlNbSe4", "space_group": "Fmm2", "property": "refractive index and optical absorption", "method": {"name": "r²SCAN+rVV10 by independent particles, moved to HSE06's gap, without excitons, local fields, phonons or spin–orbit coupling", "program": "dft", "known_error": "In our tests on 54 crystals with direct gaps over 1.2 eV, it missed the refractive index measured below the gap by 3% on average, while Abbe numbers were about a quarter too high, and absorption near the edge was often only half the measured."}, "notes": ["If p, d or f levels of Tl form a band edge, spin–orbit coupling mixes them, which can brighten a weak or forbidden transition, though not one that parity forbids, and can shrink the spread between polarisations.", "The onsets share the error of HSE06's gap. In our tests on 150 semiconductors to which it gave 1 to 4 eV, HSE06 missed the measured gap by 0.3 eV on average, and was up to about 1 eV too narrow in ionic ones.", "Coordinates of k are in the reciprocal axes of the conventional cell.", "The remaining notes are on the crystal's structure and ground state.", "The gap in r²SCAN+rVV10 is typically 20 to 30% too narrow, by our tests."], "values": {"refractive_index_at_long_wavelengths": 2.66, "electronic_permittivity": 7.08, "refractive_index_at_589_nm": 3.14, "refractive_index_at_589_nm_by_polarisation": {"along a": 3.14, "along b": 3.05, "along c": 3.21}, "birefringence_at_long_wavelengths": 0.085, "birefringence_at_589_nm": 0.153, "abbe_number": null, "onset_of_direct_absorption_at_1_per_μm_eV": 2.22, "onset_above_band_gap_eV": 0.05, "onset_of_direct_absorption_at_10_per_μm_eV": 2.42, "direct_absorption_at_589_nm_per_μm": 0, "efficiency_of_an_ideal_solar_cell_0.5_μm_thick_by_direct_absorption_percent": 17.8}, "structure": {"cell": {"a": 9.934, "b": 10.788, "c": 8.059}, "sites": [["Na", "8b", 0.25, 0.25, 0], ["Tl", "4a", 0, 0, 0.0629], ["Nb", "4a", 0, 0, 0.5609], ["Se", "8c", 0, 0.1898, 0.7221], ["Se", "8d", 0.1909, 0, 0.3785]], "relaxed_in": "r²SCAN+rVV10", "starting_structure": "a calculated one from the Alexandria database"}, "ground_state": {"method": "r²SCAN+rVV10", "program": "dft", "energy_above_hull_meV_per_atom": 17, "magnetic_order": "none"}, "notes_on_the_results": {"notes": ["Every transition is moved up by 0.50 eV, which makes the least direct gap 2.17 eV, as in HSE06. That is also its band gap.", "The transition across r²SCAN+rVV10's least direct gap, at the zone-boundary point k = (0, 0, 1), is weak: its Kane energy 2|p|²/m is 0.93 eV, as a mean over polarisations (0.00 along a, 0.00 along b and 2.8 along c). The first transition at that point whose mean Kane energy is 1 eV or more lies 1.85 eV higher.", "Some polarisation reaches 1 per μm at 2.18 eV, and at 2.33 eV all of them do, a spread of 0.15 eV. By axis, it is first reached at 2.33 eV along a, 2.29 eV along b and 2.18 eV along c.", "Up to 9 eV, the mean ε₂, smoothed by 0.1 eV, has peaks of 8.8 at 4.3 eV and 11 at 5.1 eV.", "The mean index rises by 0.3605 from 656 to 486 nm, for an Abbe number of 5.9, which doesn't count, since the crystal absorbs at or near those wavelengths.", "Sunlight (AM1.5G) offers 11.1 mA/cm² above the band gap of 2.17 eV, of which a film 500 nm thick on a mirror, with no reflection at its front, absorbs 10.3. With only the radiative loss of a perfect absorber with that gap, a film's efficiency would be 17.8%."]}, "run_times": {"this_property": ["HSE06 single point with band energies (8 atoms, 4×4×4 k-mesh, bands at 1 k-point): 20 s on 16 vCPUs (Intel Xeon).", "r²SCAN+rVV10 single point with independent-particle optics (8 atoms, 72 k-points, 36-point k-mesh for the optics, 99 bands, k·p interpolation between the k-points): 76 s on 4 vCPUs (Intel Xeon).", "r²SCAN+rVV10 single point with independent-particle optics (8 atoms, 72 k-points, 1 k-point for the optics, 20 empty bands): 53 s on 4 vCPUs (Intel Xeon).", "Together these used 14 vCPU-minutes."]}}